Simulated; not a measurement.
{"material": "A free film of monoclinic (P2₁/c) HfO2 with (100) faces, 6 layers of cations thick, at its crystal's own lattice, with 1 × (H2O taken up) on each face of the cell", "series": ["A free film of HfO2 with faces that come from the fluorite cube's {100}, 6 layers of cations thick, at its crystal's own lattice, with 1 × (H2O taken up) on each face of the cell. What changes is the phase and its face.", "A free film of monoclinic (P2₁/c) HfO2 with (100) faces, 6 layers of cations thick, at its crystal's own lattice, with both faces ended alike. What changes is the ending.", "A free film of a compound in the phase monoclinic (P2₁/c) with (100) faces, 6 layers of cations thick, at its crystal's own lattice, with 1 × (H2O taken up) on each face of the cell. What changes is the compound.", "A free film of monoclinic (P2₁/c) HfO2 with (100) faces, 6 layers of cations thick, at its crystal's own lattice, with n × (H2O taken up) on each face of the cell. What changes is the number n."], "method": "Plane-wave PAW DFT in VASP 6.6.1, with static nuclei and a 600 eV cutoff, on a neutral periodic film of Hf12O26H4 with 14 Å of vacuum and a dipole correction. It was cut from the crystal's r²SCAN+rVV10 structure (indexed on a cell of 5.087, 5.183 and 5.249 Å at 90.0°, 99.3° and 90.0°), with a face of 5.183 × 5.249 Å at 90.0°. Energies are on a 2×2 k-mesh that is shifted off Γ. Levels are on a 2×2 one with Γ, which can miss a band's edge, and so are HSE06's energies, as differences from r²SCAN+rVV10's. One-shot HSE06 is HSE06's energy and levels on r²SCAN+rVV10's orbitals, without self-consistency. There is no vibrational energy, substrate or electrode. The learned potential PET-MAD, with an electrostatic term of ours, relaxed 620 arrangements of a face on 2 cuts of the crystal, with the inside held, and then 64 whole films. It also relaxed 1 start made from the forms that like films take at another thickness or strain, in a smaller cell or in a like compound. With steps from PET-MAD, r²SCAN+rVV10 relaxed 3 structures, and this is the lowest that keeps the phase. The others ended +0.10 and +0.12 eV from it. No larger cell was searched, and no other phase unless this film or a like one fell into it. Every atom was free, with no symmetry. The other functionals' values are single points on that structure and on its crystal's. By our own marks, a film keeps its phase if at most a twentieth of its middle layers' bonds break, as few are new, and as vectors they lie within 0.42 Å of the crystal's on average. A bond that moves by over 1.2 Å counts as broken.", "known_errors": ["r²SCAN+rVV10's adsorption energies of water, with no vibrations, against 10 heats measured on oxides' powders: 39% off on average (our mark is 25%), and 10 are too large in size; the changes between them are 59% off (mark 50%), and 26 of 33 go the right way. This missed our marks.", "r²SCAN+rVV10's adsorption energies of water and ammonia, with no vibrations, against 6 from thermal desorption off single faces of TiO2 and MgO: 24% off on average (our mark is 25%), and 5 are too large in size; the changes between them are 40% off (mark 50%), and 6 of 6 go the right way. This met our marks.", "r²SCAN+rVV10's surface energies with water, against 7 measured on powders: 62% off on average (our mark is 25%), and 0 are too large in size; the changes between them are 92% off (mark 50%), and 13 of 17 go the right way. This missed our marks.", "The crystals' ionisation energies in HSE06, one-shot or self-consistent, against 9 from photoemission on oxides and GaN: 7% off on average (our mark is 10%), and 3 are too large in size; the changes between them are 71% off (mark 50%), and 24 of 27 go the right way. This missed our marks.", "A search with twice the effort, from another seed, found a lower form, by over 0.02 J/m², in 3 of 34 films with an ending or moved ions that keep their phase. The largest gain was 0.09 J/m², or 8% of their mean surface energy.", "The records give the forms so found, but a film with no such start may have missed as much.", "With hydrogen on the faces, the levels depend on which of several nearly tied arrangements is lowest. In 33 of our first 94 watered films with several forms, those within 0.1 eV of each other differed by over 0.5 eV in the vacuum's step, and by up to 1.9 eV, or 30% of an ionisation energy.", "In PBEsol, Quantum ESPRESSO's energies for each area differ from VASP's by 1.1% on average, in 82 of our bare films.", "On average over the 348 of our bare HfO2 films that had both, one-shot HSE06 differs from self-consistent HSE06 by 0.3% in the energy for each area, +0.05 eV (+0.6%) in the ionisation energy and +0.13 eV (+2.5%) in the gap.", "Another code, our DFT code, with its own PAW files, puts the polar, antipolar and tetragonal crystals' r²SCAN+rVV10 energies over the monoclinic's within 2.1 meV per cation of VASP's, and within 3.5%."], "thickness_at_the_crystal's_density_nm": 1.51, "r²SCAN+rVV10_phase": "Of the 40 bonds that its middle has as cut, it has broken 0, and it has made 0 new. As vectors they lie 0.02 Å from the crystal's. The coordination there is 6.8. So it keeps its phase.", "energies": {"about": "The film's energy over that of its crystal and the gases, for the area of its two faces, so it's their mean. The cell takes up 2 H2O, as free molecules at 0 K.", "surface_energy_J_per_m2": {"r²SCAN+rVV10": 0.967, "r²SCAN": 0.814, "PBEsol": 0.711, "LDA": 0.703, "one-shot HSE06": 0.777, "HSE06": 0.771, "spread_as_percent_of_the_main_value": 27}, "the_compound's_usual_phase": "monoclinic (P2₁/c)", "the_film's_energy_over_that_phase's_crystal_and_the_gases_meV_per_cation": {"r²SCAN+rVV10": 273.6, "r²SCAN": 230.4, "PBEsol": 201.2, "LDA": 198.8, "one-shot HSE06": 219.8, "HSE06": 218.1}, "coverage": "3.68 × (H2O taken up) per nm²", "energy_of_the_change_from_the_bare_film_eV": {"for": "each (H2O taken up)", "r²SCAN+rVV10": -2.097, "r²SCAN": -1.954, "PBEsol": -1.875, "LDA": -2.262, "one-shot HSE06": -1.781, "HSE06": -1.785, "methods_agree_on_the_sign": "yes"}}, "r²SCAN+rVV10_stress": {"about": "The film's stress beyond its crystal's, as the mean of its two faces. It's positive where a face would shrink, and x is along the cell's first axis.", "surface_stress_N_per_m": {"xx": 0.9, "yy": -0.03, "xy": -0.04}}, "levels_eV": {"the_top's_vacuum_over_the_bottom's": {"r²SCAN+rVV10": 0.0, "r²SCAN": 0.0, "PBEsol": 0.0, "LDA": 0.0, "HSE06": 0.0}, "about_the_edges": "Against the vacuum beside each face. The film's own edges are its last filled and first empty levels, wherever in the film they lie. The crystal's edges are those of the bulk, placed by the mean potential at the middle layers' cations, so they leave out surface states and confinement.", "the_film's_own_edges": {"r²SCAN+rVV10": {"top": {"ionisation_energy": 6.96, "electron_affinity": 2.28}, "bottom": {"ionisation_energy": 6.96, "electron_affinity": 2.28}, "gap": 4.68}, "one-shot HSE06": {"top": {"ionisation_energy": 7.71, "electron_affinity": 1.81}, "bottom": {"ionisation_energy": 7.71, "electron_affinity": 1.81}, "gap": 5.9}, "HSE06": {"top": {"ionisation_energy": 7.74, "electron_affinity": 1.94}, "bottom": {"ionisation_energy": 7.75, "electron_affinity": 1.94}, "gap": 5.8}}, "the_crystal's_edges": {"r²SCAN+rVV10": {"top": {"ionisation_energy": 6.93, "electron_affinity": 2.38}, "bottom": {"ionisation_energy": 6.93, "electron_affinity": 2.38}, "gap": 4.55}, "one-shot HSE06": {"top": {"ionisation_energy": 7.67, "electron_affinity": 1.91}, "bottom": {"ionisation_energy": 7.67, "electron_affinity": 1.91}, "gap": 5.76}, "HSE06": {"top": {"ionisation_energy": 7.7, "electron_affinity": 2.04}, "bottom": {"ionisation_energy": 7.7, "electron_affinity": 2.04}, "gap": 5.66}}, "change_in_the_crystal's_ionisation_energy_from_the_bare_film_as_the_faces'_mean": {"r²SCAN+rVV10": -1.01, "one-shot HSE06": -1.0, "HSE06": -0.98, "methods_agree_on_the_sign": "yes"}}, "r²SCAN+rVV10_structure": {"about": "Coordinations are Hoppe's effective ones, with their weighted bond lengths. An anion's charge is Bader's, with its hydrogens'. A face's anions are those down to 1.2 Å under its outer layer of cations.", "space_group_within_0.05_A": "P-1", "its_cut_leaves_two_like_faces": true, "the_crystal": {"coordination": 6.8, "bond_A": 2.125, "bader_charge_e": 2.65, "anions": ["4 O on 3 cations at 2.08 Å, -1.30 e", "4 O on 4 cations at 2.19 Å, -1.35 e"]}, "layers_of_cations_from_the_top": {"coordination": [6.0, 6.7, 6.8, 6.8, 6.7, 6.0], "bond_A": [2.103, 2.123, 2.125, 2.125, 2.123, 2.103], "bader_charge_e": [2.62, 2.65, 2.65, 2.65, 2.65, 2.62]}, "spacings_between_them_A": [2.242, 2.782, 2.235, 2.782, 2.242], "their_changes_from_the_crystal's_percent": [0.1, 0.0, -0.2, 0.0, 0.1], "each_face's_anions_and_any_foreign_ones_inside": {"top": ["1 O on 2 cations at 1.97 Å, -1.22 e", "2 O on 4 cations at 2.21 Å, -1.36 e", "1 OH on 1 cation at 2.03 Å, -0.66 e", "1 OH on 2 cations at 2.10 Å, -0.65 e"], "bottom": ["1 O on 2 cations at 1.97 Å, -1.22 e", "2 O on 4 cations at 2.21 Å, -1.36 e", "1 OH on 1 cation at 2.03 Å, -0.66 e", "1 OH on 2 cations at 2.10 Å, -0.65 e"]}, "cell_A": [[5.183, 0.0, 0.0], [0.0, 5.249, 0.0], [0.0, 0.0, 31.3]], "fractional_positions": {"H": "0.3559 0.2784 0.7768; 0.0082 0.1313 0.7431; 0.9901 0.1430 0.2569; 0.6422 0.9958 0.2232", "O": "0.3042 0.2057 0.7500; 0.8553 0.0454 0.7298; 0.7166 0.5419 0.7294; 0.2475 0.4910 0.6703; 0.2603 0.9895 0.6691; 0.7394 0.9687 0.6522; 0.7594 0.4712 0.6492; 0.1535 0.8815 0.5922; 0.3398 0.3852 0.5921; 0.8417 0.2327 0.5683; 0.6538 0.7361 0.5679; 0.2581 0.1471 0.5088; 0.2401 0.6475 0.5085; 0.7581 0.6265 0.4915; 0.7401 0.1269 0.4912; 0.3444 0.5379 0.4321; 0.1566 0.0414 0.4317; 0.6585 0.8888 0.4079; 0.8448 0.3925 0.4078; 0.2388 0.8027 0.3509; 0.2588 0.3052 0.3478; 0.7379 0.2843 0.3309; 0.7506 0.7829 0.3297; 0.2814 0.7323 0.2706; 0.1430 0.2289 0.2702; 0.6940 0.0685 0.2500", "Hf": "0.5529 0.2456 0.7006; 0.9490 0.7290 0.6919; 0.0461 0.2209 0.6247; 0.4562 0.7248 0.6245; 0.5417 0.3942 0.5358; 0.9561 0.8942 0.5355; 0.0421 0.3798 0.4644; 0.4565 0.8799 0.4642; 0.5420 0.5491 0.3755; 0.9521 0.0530 0.3753; 0.0492 0.5451 0.3081; 0.4452 0.0285 0.2994"}}, "run_times": ["a crystal's r²SCAN+rVV10 relaxation in VASP, with steps from PET-MAD (12 atoms): 473 s on 16 vCPUs (AMD EPYC).", "a search of the faces with the learned potential PET-MAD, 7 runs (36 to 42 atoms): 113 to 415 s each on 16 vCPUs (AMD EPYC, Intel Xeon).", "a film's r²SCAN+rVV10 relaxation in VASP, with steps from PET-MAD, 6 runs (36 to 42 atoms): 467 to 645 s each on 16 vCPUs (AMD EPYC, Intel Xeon).", "relaxations with the learned potential PET-MAD, 5 runs (36 to 42 atoms): 17 to 43 s each on 8 vCPUs (AMD EPYC, Intel Xeon).", "a film's single points in VASP, in r²SCAN+rVV10, r²SCAN, PBEsol and the LDA, with Bader's charges by critic2, 2 runs (36 to 42 atoms): 401 to 666 s each on 16 vCPUs (AMD EPYC, Intel Xeon).", "a film's one-shot HSE06 single point in VASP, after one in r²SCAN+rVV10, 2 runs (36 to 42 atoms): 400 to 548 s each on 16 vCPUs (AMD EPYC, Intel Xeon).", "a film's HSE06 single point in VASP, after one in r²SCAN+rVV10, 2 runs (36 to 42 atoms): 1,178 to 1,841 s each on 32 vCPUs (AMD EPYC, Intel Xeon).", "a crystal's single points in VASP, in r²SCAN+rVV10, r²SCAN, PBEsol and the LDA, with Bader's charges by critic2 (12 atoms): 158 s on 8 vCPUs (AMD EPYC).", "a crystal's one-shot HSE06 single point in VASP, after one in r²SCAN+rVV10, 2 runs (12 atoms): 101 to 135 s each on 8 vCPUs (AMD EPYC).", "a crystal's HSE06 single point in VASP, after one in r²SCAN+rVV10 (12 atoms): 631 s on 16 vCPUs (AMD EPYC).", "a crystal's single points in VASP, in r²SCAN+rVV10, r²SCAN, PBEsol and the LDA, with Bader's charges by critic2 (12 atoms): 176 s on 16 vCPUs (AMD EPYC).", "a crystal's HSE06 single point in VASP, after one in r²SCAN+rVV10 (12 atoms): 583 s on 32 vCPUs (AMD EPYC).", "a molecule's r²SCAN+rVV10 relaxation in VASP, and its single points in the other functionals (3 atoms): 457 s on 16 vCPUs (AMD EPYC)."]}